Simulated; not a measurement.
{"formula": "AgInSeS", "space_group": "Cc", "property": "point defect", "of": {"defect": "F on Se's site"}, "method": {"name": "r²SCAN+rVV10 supercell at one k-point, searched from several starting structures in PBEsol, corrected for its size, and set against HSE06's band edges", "program": "VASP 6.6.1, with our DFT code for the band edges and the permittivity, and pydefect 0.10.1 for the correction", "known_error": "Twenty donors' levels were 0.15 eV from measured ones on average, but the seven deeper than 0.1 eV were 0.4 off and the worst 1.4; formation energies were 0.5 eV off for Schottky and Frenkel pairs, nearly all in halides, and a like calculation of neutral oxygen vacancies was 0.8 eV off."}, "notes": ["Charges from +1 to −1 were calculated, in a supercell of 48 atoms whose images lie 11.1 Å apart. There, at one mean-value k-point, away from Γ, VASP relaxed nine defect structures with PBEsol, and then, with r²SCAN+rVV10, the best at each charge that the defect held. A relaxation stops, often at its first step in the second functional, once it is predicted to gain under 4 meV more in the first or 8 meV in the second, and that gain is counted. One that runs out of steps may have up to 50 meV left. The size correction (after Kumagai and Oba) uses a static permittivity of 10.2 to 11.0 by axis.", "F₂ is taken as no richer than at 1000 K and 1 bar, and all else is at 0 K.", "Only the nearest neighbours are listed, so longer bonds may be left out.", "The remaining notes are on the crystal's structure and ground state.", "r²SCAN+rVV10 puts Cu's and Ag's filled d levels too high, so such a compound's gap is typically 0.6 to 1.1 eV too narrow, and can close."], "values": {"host_band_gap_eV": 1.22, "stable_charges": [1, 0], "transition_levels": [{"charges": "+1/0", "above_valence_band_eV": 1.21, "below_conduction_band_eV": 0.01, "kind": "shallow donor"}], "formation_energy_with_fermi_level_at_valence_band_top_eV": {"+1": 0.48, "0": 1.68, "-1": 2.91}, "formation_energy_with_fermi_level_in_mid_gap_eV": 1.09, "growth_for_these_energies": {"favours_the_defect": "most", "chemical_potentials_from_elements_at_0_K_eV": {"F": -3.36, "Se": -0.37}, "in_equilibrium_with": ["elemental Ag", "solid AgIn₅S₈ from the Materials Project", "solid AgInSe₂ from the Materials Project", "solid InF₃ from the Materials Project"]}}, "structure": {"cell": {"a": 8.453, "b": 8.481, "c": 7.111, "beta": 126.01}, "sites": [["Ag", "4a", 0, 0.1519, 0], ["In", "4a", 0.0113, 0.3753, 0.504], ["Se", "4a", 0.1328, 0.1187, 0.746], ["S", "4a", 0.1329, 0.3884, 0.2602]], "relaxed_in": "r²SCAN+rVV10", "starting_structure": "a calculated one from the Open Quantum Materials Database"}, "ground_state": {"method": "r²SCAN+rVV10", "program": "our DFT code", "energy_above_hull_meV_per_atom": 5, "magnetic_order": "none"}, "notes_on_the_results": {"notes": ["Aligned by the mean electrostatic potential, HSE06's valence-band top lies 0.39 eV below r²SCAN+rVV10's, and its conduction-band bottom 0.23 eV above r²SCAN+rVV10's, whose gap is 0.60 eV with the supercell's settings. Unless it is said below, a deep level stays put while those edges move, so its depth changes by that edge's shift.", "The level (+1/0) is shallow: no deeper state of its electron was found by a search that began in PBEsol, and a hydrogen-like model with a calculated band mass of 0.12 free-electron masses binds it by roughly 0.015 eV. No negative state was found to be stable in the gap (though −1 misses by under 0.01 eV).", "At a charge of +1, it has 2 In at 2.16 Å, where Se had 2 In at 2.59 Å and 2 Ag at 2.64 to 2.70 Å (of which 2 Ag are now 3.67 to 3.96 Å away), and lies 1.0 Å off the site.", "At a charge of −1 it or the atoms near it can rearrange, but the best such structure that was found misses being stable by 0.00 eV where it comes nearest: it has 1 In at 2.16 Å and 2 Ag at 2.50 Å, where Se had 2 In at 2.59 Å and 2 Ag at 2.64 to 2.70 Å (of which 1 In is now 3.07 Å away), and lies 1.0 Å off the site.", "These energies put the crystal 5 meV per atom above its competing phases of other formulas, which is within the functional's error, so it is taken as level with them, which narrows the chemical potentials' range or fixes them."]}, "run_times": {"this_property": ["Our DFT code, r²SCAN single point, 2 runs (8 atoms): 11 s (48 k-points) and 23 s (200 k-points) on 4 vCPUs (AMD EPYC).", "Our DFT code, r²SCAN single point with band energies (8 atoms, 120 k-points, bands at 172 k-points): 20 s on 16 vCPUs (AMD EPYC).", "Our DFT code, r²SCAN single point with band energies, 2 runs (8 atoms): 12 s (100 k-points, bands at 4 k-points) and 19 s (120 k-points, bands at 5 k-points) on 4 vCPUs (AMD EPYC).", "Our DFT code, HSE06 single point with band energies (8 atoms, 75 k-points, bands at 1 k-point): 78 s on 16 vCPUs (AMD EPYC).", "Our DFT code, r²SCAN DFPT Γ-point phonons, permittivity and Born charges with their ground state (8 atoms, 200 k-points, further k-points of its own for the field's response): 2.6 min on 16 vCPUs (AMD EPYC).", "pydefect, finite-size charge corrections, 9 runs: 2 to 4 s each on 4 vCPUs, summing to 26 s.", "Its runs, timed or not, include those on the perfect crystal, and any on an element, but not those behind its hull of competing phases."]}}